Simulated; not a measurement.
{"reaction": "ZnEtCl → ZnCl + Et", "what": "Loss of Et from chloro(ethyl)zinc as a radical, in the gas", "ligands": {"Et": "ethyl"}, "about": "Each species is calculated as one uncharged molecule in vacuum, in its lowest form found, whatever its form in a real solid, liquid or vapour. Molecules are chosen to fill series, and some have never been made.", "series": ["Loss of Et from MEtCl as a radical, in the gas", "Loss of X from ZnClX as a radical, in the gas", "Loss of Et from ZnEtZ as a radical, in the gas"], "method": {"program": "The DFT code, in Gaussian basis sets, with all electrons and scalar relativity (X2C).", "structures": "Shapes, conformers and spins were searched with the learned potential OrbMol-v2. The lowest few of each spin were then relaxed in PBE0-D3(BJ), which also gave the harmonic vibrations. That used x2c-TZVPPall on C and H, and the energies' basis on other atoms.", "energies": "Single points on those structures, each with a search for lower electronic states, in x2c-TZVPPall (quadruple zeta from K on) with added diffuse functions, and with no counterpoise correction. Open shells are unrestricted, and so is a singlet where that lowers it. Each species has the spin that is lowest in ωB97M-V, which is the main method. ωB97M(2) is a double hybrid.", "CCSD(T)": "On restricted Hartree–Fock orbitals, in x2c-TZVPPall, plus MP2's change on going to x2c-QZVPPall with added diffuse functions. Hf to Hg instead have cc-pwCVTZ-PP and cc-pwCVQZ-PP, with core potentials. The valence is correlated, with any shells just under it, and the rest is frozen. It isn't extrapolated to a complete basis.", "thermal_terms": "An ideal gas at 1 bar, of rigid rotors with PBE0-D3(BJ)'s unscaled harmonic vibrations. The entropy of modes under about 100 cm⁻¹ is damped by Grimme's formula. Only one conformer counts, so entropies and free energies of floppy molecules are rough. All the methods share these terms, and the spin–orbit shift.", "charges_and_bond_orders": "Intrinsic charges and spin populations come from the DFT code's own form of intrinsic atomic orbitals, and bond orders are Wiberg–Mayer indices in similar orbitals.", "spin_orbit_coupling": "Only degenerate radicals' first-order lowering is counted, from their PBE0 orbitals, or for a free atom from the DFT code's built-in PBE atom."}, "check_against_measurements": "Bonds like this one missed the check: ωB97M-V puts the first bonds of ZnEt2, CdMe2 and HgMe2 15 to 26% over their measured values, and CCSD(T) is high too. On 36 measured main-group bond enthalpies (nearly all to H, halogens or alkyls, and none of them to Ga or In), ωB97M-V is off by a mean of 10 kJ/mol (3.1%), and passes the marks that were set beforehand.", "check_of_the_search": "Of 139 random reactions that were searched again, with 2.5 times the effort and other random starts, 0 of 263 species and 2 of 32 saddles came out over 4 kJ/mol lower. The largest fall in a barrier was 41 kJ/mol (13%). The reaction enthalpies moved by a mean of 0.1 kJ/mol (0.04%). That leaves out 1 whose repeat hadn't ended.", "products_less_reactants": {"enthalpy_at_298_K_kJ_per_mol": {"ωB97M-V": 289.0, "PBE0-D3(BJ)": 275.4, "r²SCAN-D4": 267.0, "ωB97M(2)": 294.6, "CCSD(T)": 305.7}, "agreement": "The 5 values agree on its sign. They span 39 kJ/mol, or 13% of ωB97M-V's.", "its_parts_kJ_per_mol": {"ωB97M-V electronic energy": 300.3, "spin–orbit shift": 0.0, "PBE0-D3(BJ) zero-point energy": -15.2, "heating to 298 K": 3.9}, "PBE0-D3(BJ)_entropy_at_298_K_J_per_mol_K": 169, "ωB97M-V_Gibbs_energy_at_1_bar_kJ_per_mol": {"298 K": 239, "500 K": 204, "700 K": 169}, "D3(BJ)_dispersion's_part_of_PBE0's_value_kJ_per_mol": 5.6}, "the_broken_bond_in_PBE0-D3(BJ)": {"ligand": "Et", "distances_Å": {"Zn–C": 1.925}, "bond_order": 0.65, "relaxed_force_constant_N_per_m": 227, "ligand's_intrinsic_charge_e": -0.48, "ligand's_Bader_charge_e": -0.3, "electronic_energy_to_part_the_unrelaxed_fragments_kJ_per_mol": 322, "their_relaxation_afterwards_kJ_per_mol": {"the rest": -1, "the ligand": -35}}, "ceilings_on_the_rate": {"method": "A rough ceiling, as no path was searched: the equilibrium constant, times the rate at which the two products would rejoin if every collision of hard spheres 5 Å across did so, and at most kT/h. A barrier to rejoining, a change of spin or the need to line up makes the real rate lower, perhaps by powers of ten. It's the forward rate alone, in the high-pressure limit, so a small molecule at a reactor's pressure can be far slower, and a surface far faster. The rates aren't checked against measurements, and an error of 10 kJ/mol changes one 8-fold at 300 °C. The methods share their entropies, whose error can be tenfold too, and isn't in the spread.", "200 °C": {"log10_of_the_rate_per_s": {"ωB97M-V": -13.1, "PBE0-D3(BJ)": -11.6, "r²SCAN-D4": -10.7, "ωB97M(2)": -13.7, "CCSD(T)": -14.9}, "spread_across_methods_in_powers_of_ten": 4.3, "in_ωB97M-V": {"set_by": "the products' parting", "ΔH_kJ_per_mol": 289, "log10_of_the_prefactor_of_exp(−ΔH/RT)_per_s": 18.8}}, "300 °C": {"log10_of_the_rate_per_s": {"ωB97M-V": -7.5, "PBE0-D3(BJ)": -6.3, "r²SCAN-D4": -5.5, "ωB97M(2)": -8.0, "CCSD(T)": -9.1}, "spread_across_methods_in_powers_of_ten": 3.5, "in_ωB97M-V": {"set_by": "the products' parting", "ΔH_kJ_per_mol": 289, "log10_of_the_prefactor_of_exp(−ΔH/RT)_per_s": 18.8}}, "400 °C": {"log10_of_the_rate_per_s": {"ωB97M-V": -3.6, "PBE0-D3(BJ)": -2.6, "r²SCAN-D4": -1.9, "ωB97M(2)": -4.1, "CCSD(T)": -4.9}, "spread_across_methods_in_powers_of_ten": 3.0, "in_ωB97M-V": {"set_by": "the products' parting", "ΔH_kJ_per_mol": 288, "log10_of_the_prefactor_of_exp(−ΔH/RT)_per_s": 18.7}}}, "species": [{"species": "ZnEtCl", "name": "chloro(ethyl)zinc", "formula": "C2H5ClZn", "spin": "singlet", "starts_relaxed": {"by the learned potential": 24, "by DFT, until clearly higher": 1}, "in_PBE0-D3(BJ)": {"bonds_to_the_centre": [{"ligand": "Et", "count": 1, "distances_Å": {"Zn–C": 1.925}, "bond_order": 0.65, "relaxed_force_constant_N_per_m": 227, "ligand's_intrinsic_charge_e": -0.48}, {"ligand": "Cl", "count": 1, "distances_Å": {"Zn–Cl": 2.094}, "bond_order": 0.41, "relaxed_force_constant_N_per_m": 240, "ligand's_intrinsic_charge_e": -0.73}], "angles_degrees": {"C–Zn–Cl": [180]}, "centre's_charge_e": {"intrinsic": 1.21, "Bader": 0.91}, "dipole_moment_D": 2.74, "highest_filled_level_eV": -7.98, "orbital_gap_eV": 7.28, "zero_point_energy_kJ_per_mol": 173.3, "entropy_at_298_K_J_per_mol_K": 331, "strongest_harmonic_infrared_bands_[cm⁻¹,km/mol]": [[397, 35], [572, 31], [3037, 42], [3100, 24], [3120, 30]], "atoms_Å": "Zn 0.000 0.000 0.000; C 1.777 0.537 -2.248; C 1.661 0.642 -0.729; H 1.003 1.114 -2.758; H 2.742 0.914 -2.597; H 1.690 -0.495 -2.594; H 1.779 1.679 -0.406; H 2.465 0.080 -0.243; Cl -1.806 -0.707 0.790"}}, {"species": "ZnCl", "name": "zinc monochloride", "formula": "ClZn", "spin": "doublet", "⟨S²⟩_in_ωB97M-V": 0.753, "starts_relaxed": {"by the learned potential": 8, "by DFT, until clearly higher": 1}, "in_PBE0-D3(BJ)": {"bonds_to_the_centre": [{"ligand": "Cl", "count": 1, "distances_Å": {"Zn–Cl": 2.141}, "bond_order": 0.5, "relaxed_force_constant_N_per_m": 191, "ligand's_intrinsic_charge_e": -0.76}], "centre's_charge_e": {"intrinsic": 0.76, "Bader": 0.58}, "centre's_intrinsic_spin_population": 0.76, "dipole_moment_D": 2.68, "highest_filled_level_eV": -6.67, "orbital_gap_eV": 3.07, "zero_point_energy_kJ_per_mol": 2.2, "entropy_at_298_K_J_per_mol_K": 244, "strongest_harmonic_infrared_bands_[cm⁻¹,km/mol]": [[376, 42]], "atoms_Å": "Zn 0.000 0.000 0.000; Cl 0.016 0.738 2.009"}}, {"species": "Et", "name": "ethyl radical", "formula": "C2H5", "smiles": "[CH2]C", "spin": "doublet", "⟨S²⟩_in_ωB97M-V": 0.753}], "run_times": ["search over shapes, conformers and spins, with the learned potential OrbMol-v2, 3 runs (2 to 9 atoms): 14 to 15 s each on 4 vCPUs (AMD EPYC, Intel Xeon).", "PBE0-D3(BJ) relaxations and vibrations, in the DFT code, 3 runs (2 to 9 atoms): 14 to 79 s each on 4 vCPUs (AMD EPYC).", "single points in four functionals, with PBE0's charges and bond orders, in the DFT code, 3 runs (2 to 9 atoms): 10 to 66 s each on 4 vCPUs (AMD EPYC).", "CCSD(T) in a triple-zeta basis, and MP2 in a quadruple-zeta one, in the DFT code (9 atoms): 56 s on 8 vCPUs (AMD EPYC).", "CCSD(T) in a triple-zeta basis, and MP2 in a quadruple-zeta one, in the DFT code, 2 runs (2 to 7 atoms): 9 s each on 4 vCPUs (AMD EPYC).", "PBE0-D3(BJ) single points of the two unrelaxed fragments, in the DFT code (2 atoms): 5 s on 4 vCPUs (AMD EPYC)."]}